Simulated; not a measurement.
{"formula": "YbBPO5", "space_group": "P3_221", "property": "spin–orbit splittings at the band edges", "method": {"name": "r²SCAN with spin–orbit coupling", "program": "dft", "known_error": "In our tests on 11 semiconductors with no atom heavier than tellurium, r²SCAN's split-off energies were typically 5% under the measured ones (in Carrier and Wei, arXiv:cond-mat/0403409), while its gaps are usually too narrow, and its spin splittings have had only one test against measurement (Sakano et al., arXiv:1205.3005)."}, "notes": ["The bands, and so the gap, were made self-consistent with spin–orbit coupling, with no atom moved.", "The remaining notes are on the crystal's structure and ground state.", "r²SCAN binds trivalent Yb too weakly, by about 0.6 eV for each Yb atom beyond its usual error, and divalent YbCl₂ by 0.4, in our tests against measurement.", "r²SCAN puts ytterbium's filled 4f states too high, so the real gap may be much wider than r²SCAN's.", "With spin–orbit coupling a gap in r²SCAN is usually too narrow, so it needn't be nearer the real one than the gap without."], "values": {"r²SCAN_gap_without_the_coupling_eV": 0.79, "r²SCAN_gap_with_the_coupling_eV": 0.23, "valence_top_at": "Γ", "conduction_bottom_at": "Γ", "valence_spin_splitting_meV": 2, "valence_spin_splitting_coefficient_α_eV_Å": "under 0.05", "conduction_spin_splitting_meV": 0, "conduction_spin_splitting_coefficient_α_eV_Å": "under 0.05"}, "structure": {"cell": {"a": 6.678, "c": 6.721}, "sites": [["Yb", "3a", 0.3998, 0, "2/3"], ["B", "3a", 0.8986, 0, "2/3"], ["P", "3b", 0.4157, 0, "1/6"], ["O", "3b", 0.9522, 0, "1/6"], ["O", "6c", 0.1349, 0.5988, 0.6801], ["O", "6c", 0.1572, 0.3477, 0.9593]], "relaxed_in": "r²SCAN", "starting_structure": "a guess, made by putting other elements into another crystal's structure, and relaxing or resizing it with learned potentials"}, "ground_state": {"method": "r²SCAN", "program": "dft", "energy_above_hull_meV_per_atom": 71, "magnetic_order": "none"}, "notes_on_the_results": {"notes": ["Without the coupling, neither edge is a threefold level that lies clear of the other bands, so no split-off energy is given.", "Spins at the valence edge: the band's two branches lie 1.8 meV apart. The edge lies 0.091 Å⁻¹ from Γ, where time reversal makes them meet, and under 1 meV higher than the band there. Near Γ they have no splitting that is linear in k, or one with a coefficient under 0.05 eV Å. The fit gives about 0.010, which is too small to be resolved here.", "Spins at the conduction edge: the band's two branches lie within 1 meV of each other. Near Γ they have no splitting that is linear in k, or one with a coefficient under 0.05 eV Å. The fit gives about 0.025, which is too small to be resolved here."]}, "run_times": {"this_property": ["r²SCAN+SOC single point with band energies (24 atoms, 4×4×4 k-mesh, with a search for the band edges over many further k-points): 53 s on 16 vCPUs (Intel Xeon)."]}}